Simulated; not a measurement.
{"title": "First ligand exchange, on TiN(111), with a full layer of NH in the places of the next N: Ti(OiPr)₄ binds at N–H and loses OiPr as iPrOH", "sort": "first ligand exchange", "process": "Steps of this sort occur in a precursor's half-cycle of atomic layer deposition. These molecules and this surface are one of many combinations that were calculated for comparison, and need not be a working process.", "equation": "N–H* + Ti(OiPr)₄ → N–Ti(OiPr)₃* + iPrOH", "notation": "A star marks what is bound to the surface. OiPr is isopropoxo.", "surface": "TiN(111), with a full layer of NH in the places of the next N", "molecules": ["Ti(OiPr)₄, tetraisopropoxotitanium (TTIP)", "iPrOH, isopropanol"], "series": [{"series": "on several surfaces: Ti(OiPr)₄ binds at X–H and loses OiPr as iPrOH", "what_changes": "the surface", "here": "TiN(111), with a full layer of NH in the places of the next N"}, {"series": "on TiN(111), with a full layer of NH in the places of the next N: TiL₄ binds at N–H and loses L as HL", "what_changes": "the ligand L", "here": "OiPr"}], "method": {"slab": "The slab was cut from the bulk crystal, with 7 atomic layers, of which 4 are Ti. The lowest 3 are held at the bulk's places. A held layer of O covers its back. The cell has r²SCAN+rVV10's own lattice constants. The full, ordered layer is an idealised ending. For this record DFT relaxed all but the 48 held atoms of the slab's 120 (Ti₄₈N₄₈H₁₂O₁₂), in a periodic cell of 10.35 by 10.35 Å at 120° (0.93 nm²) that is 30 Å high.", "dft": "Plane-wave PAW DFT in our DFT code, with a cutoff of 540 eV (around which the plane waves fade out), a 3×3 mesh of k-points shifted from Γ by 0.5 and 0.5 of a step, Gaussian smearing of 0.2 eV and a dipole correction. Each gas is one molecule in a box, at the same cutoff. Structures were converged on r²SCAN+rVV10's own forces, to 0.03 eV/Å unless a doubt says otherwise, by our optimiser, in which a learned potential only chooses the next point. Each energy is then a single point with a search for lower electronic states, magnetic ones included. The values in rev-vdW-DF2 and RPBE are such single points on r²SCAN+rVV10's structures, and not those methods' own minima or saddles. RPBE has no dispersion term, so can put a state that dispersion binds, as it does a large adsorbed molecule, far too high.", "search": "Paths were searched with the potential PET-MAD (PET-MAD-S 1.6, learned from r²SCAN without spin), with D3(BJ) added. From 8 choices of reacting atoms it relaxed 260 poses with the bonds half made, tried to climb from 33 of them to saddles, and drove the bonds from 20 other starts, and found 37 paths, repeats included. The choices were of these sorts: at an NH bonded to three Ti, with that group's own hydrogen; at an NH bonded to three Ti, with the proton of a neighbour, an NH bonded to three Ti; at an NH bonded to three Ti, with that group's own hydrogen, from a start that also touches an NH bonded to three Ti. A second learned potential made 189 further searches for saddles and relaxed 200 poses of the adsorbed gas. The path that is given began as the second potential's proposal. 8 of the lowest paths were then tried in DFT. The record gives one that runs downhill from the gas if there is one, and otherwise the lowest, preferring those without side reactions. Each saddle has a negative curvature in DFT, and was followed down on both sides. A lower path, or another reaction altogether, may exist. Any barrier between the gas and the path's start wasn't searched for in DFT.", "zero_point_terms": "They are harmonic, from the vibrations of 16 atoms at and around the reacting bonds, with all the others held. Each is for r²SCAN+rVV10's own states, and needn't suit a method whose value is between others. None is given for a value whose free molecule isn't wholly among those atoms.", "warnings": "The optimiser's points go through the program's interface for dynamics, which can warn of a trajectory's energy whenever the search jumps to an unrelated structure. A real change of electronic state at a given structure shows against its single point, and is then listed as a doubt."}, "known_errors": ["This sort of step missed our check against measurements. Against 4 measured apparent activation energies, of silanes with silica's OH and of water with Al–CH₃, with zero-point terms added, r²SCAN+rVV10 was off by 0.27 eV on average (31% of their mean size), and too low in 2. On the same structures the error was 0.26 eV (30%) in HSE06-D3(BJ), 0.28 eV (33%) in rev-vdW-DF2, 0.48 eV (56%) in RPBE. Of 5 differences over 0.3 eV between those cases, r²SCAN+rVV10 had the right sign in 3, and was off by 0.45 eV (55%) on average. One reference was measured in supercritical CO₂, and one is our slope through two measured rates. No barrier of a metal precursor, or on a nitride, was checked. As a rough test of energies, one molecule's ligand exchanges in r²SCAN+rVV10 released this share of a whole cycle's measured heat, which includes the film's condensation: 72% for Al₂O₃.", "In 97 random steps of this kind, searched with one potential, a second search with twice the tries found a path more than 0.1 eV lower, or one with no barrier, in 16, where barriers averaged 0.9 eV. Three slower ones hadn't ended, and neither search can find a mechanism that wasn't among its routes.", "On our structures, mostly of non-metals, VASP's single points repeated 133 of r²SCAN+rVV10's barriers to 0.008 eV on average (1% of their mean size), and 159 reaction energies to 0.012 eV (1%). A finer k-mesh moved such values by under 0.01 eV on average (under 1%), and by 0.17 eV at most.", "Energies are electronic ones, extrapolated to no smearing, with no zero-point, thermal or entropy terms and no spin–orbit coupling. They hold for this slab and coverage, and the slab's size wasn't varied for this case."], "doubts": ["Some of these results are doubtful; see the notes after them."], "reacting_bonds": {"site_and_mechanism": "at an NH bonded to three Ti, with the proton of a neighbour, an NH bonded to three Ti", "bonds_to_form": ["H104–O136", "Ti121–N97"], "bonds_to_break": ["N103–H104"], "pairs_that_the_search_drew_together": ["H98–N103"], "bonds_free_to_break_or_stay": ["Ti121–O136", "N97–H98"]}, "outcome": "One saddle was found on the path. The path's largest rise is from the adsorbed complex to the products apart.", "values": [{"quantity": "barrier", "definition": "The energy of the saddle less that of the adsorbed complex. The path itself starts 0.50 eV above the latter, and no barrier between those two was calculated.", "eV": {"r²SCAN+rVV10": 0.76, "rev-vdW-DF2": 0.91, "RPBE": 2.06}, "agreement": "The slab's 2 methods with dispersion span 0.15 eV, or 20% of r²SCAN+rVV10's value.", "zero_point_term_to_add_eV": {"r²SCAN+rVV10": -0.13}}, {"quantity": "saddle's energy from the gas", "definition": "The energy of the saddle less that of the reactants apart. It's negative where the saddle lies below the gas's level.", "eV": {"r²SCAN+rVV10": -0.5, "rev-vdW-DF2": -0.24, "RPBE": 2.69}, "agreement": "The slab's 2 methods with dispersion agree on the sign, and span 0.26 eV, or 52% of r²SCAN+rVV10's value. RPBE, without dispersion, has the opposite sign to r²SCAN+rVV10."}, {"quantity": "reverse barrier", "definition": "The energy of the saddle less that of the path's end.", "eV": {"r²SCAN+rVV10": 0.01, "rev-vdW-DF2": 0.0, "RPBE": 0.04}, "agreement": "The slab's 2 methods with dispersion span 0.01 eV.", "zero_point_term_to_add_eV": {"r²SCAN+rVV10": -0.07}}, {"quantity": "largest rise", "definition": "Each method's own largest rise from one state to a later one, between the reactants and the products, among the states that it calculated. In r²SCAN+rVV10 it's from the adsorbed complex to the products apart.", "eV": {"r²SCAN+rVV10": 0.98, "rev-vdW-DF2": 1.03, "RPBE": 2.69}, "agreement": "The slab's 2 methods with dispersion span 0.05 eV, or 5% of r²SCAN+rVV10's value."}, {"quantity": "adsorption energy", "definition": "The energy of the adsorbed complex less that of the reactants apart. It's negative where the gas binds, before it reacts. Only places near the reacting sites were searched.", "eV": {"r²SCAN+rVV10": -1.27, "rev-vdW-DF2": -1.15, "RPBE": 0.63}, "agreement": "The slab's 2 methods with dispersion agree on the sign, and span 0.12 eV, or 9% of r²SCAN+rVV10's value. RPBE, without dispersion, has the opposite sign to r²SCAN+rVV10."}, {"quantity": "reaction energy", "definition": "The energy of the products apart less that of the reactants apart. It's negative where the step releases energy. The surface after was relaxed from this path's end, and may not be in its lowest form.", "eV": {"r²SCAN+rVV10": -0.29, "rev-vdW-DF2": -0.11, "RPBE": 1.6}, "agreement": "The slab's 2 methods with dispersion agree on the sign, and span 0.18 eV, or 62% of r²SCAN+rVV10's value. RPBE, without dispersion, has the opposite sign to r²SCAN+rVV10."}, {"quantity": "reaction energy to the lowest product found", "definition": "The same equation's energy, to the lowest product of a separate search over sites and conformers, which a learned potential proposed and DFT relaxed. No path to that product was calculated. This case's series take this value. Its route or site, before it relaxed: at an NH bonded to three Ti, with that group's own hydrogen. In it N97 is bonded to Ti121, Ti79, Ti83 and Ti82; Ti121 is bonded to O136, O158, O147 and N97.", "eV": {"r²SCAN+rVV10": -0.93, "rev-vdW-DF2": -0.76, "RPBE": 0.8}, "agreement": "The slab's 2 methods with dispersion agree on the sign, and span 0.17 eV, or 18% of r²SCAN+rVV10's value. RPBE, without dispersion, has the opposite sign to r²SCAN+rVV10."}, {"quantity": "reaction energy before anything leaves", "definition": "The energy of the path's end less that of the reactants apart.", "eV": {"r²SCAN+rVV10": -0.51, "rev-vdW-DF2": -0.24, "RPBE": 2.65}, "agreement": "The slab's 2 methods with dispersion agree on the sign, and span 0.27 eV, or 53% of r²SCAN+rVV10's value. RPBE, without dispersion, has the opposite sign to r²SCAN+rVV10."}, {"quantity": "desorption energy of what leaves", "definition": "The energy of the products apart less that of the path's end. It includes the surface's relaxation afterwards, and no barrier to it was searched for.", "eV": {"r²SCAN+rVV10": 0.22, "rev-vdW-DF2": 0.13, "RPBE": -1.05}, "agreement": "The slab's 2 methods with dispersion agree on the sign, and span 0.09 eV, or 41% of r²SCAN+rVV10's value. RPBE, without dispersion, has the opposite sign to r²SCAN+rVV10."}], "rate_constants": {"about": "log₁₀ of rates in s⁻¹ over one saddle at one site, by harmonic transition-state theory. Each takes its method's energies, and r²SCAN+rVV10's quantum vibrations of the atoms that the zero-point terms cover, with those under 50 cm⁻¹ raised to that. The spread is that of the methods with dispersion. It isn't the whole error, since tunnelling, other paths, anharmonic motion and the other atoms' entropy are left out. None is given where a barrier is too low for the theory, or from a molecule that the method binds by under 3kT. They haven't been checked against measurements, and aren't rates of growth or etching.", "tables": [{"of": "From the adsorbed complex over the saddle. The molecule can desorb instead, so this doesn't rank gases by how readily they react. The products lie above this saddle, so the whole step can be far slower.", "rates": [{"celsius": 100, "log10_per_second": {"r²SCAN+rVV10": 4.0, "rev-vdW-DF2": 2.1, "RPBE": null}, "spread_in_decades": 1.9}, {"celsius": 200, "log10_per_second": {"r²SCAN+rVV10": 5.9, "rev-vdW-DF2": 4.3, "RPBE": null}, "spread_in_decades": 1.6}, {"celsius": 300, "log10_per_second": {"r²SCAN+rVV10": 7.1, "rev-vdW-DF2": 5.8, "RPBE": null}, "spread_in_decades": 1.3}, {"celsius": 400, "log10_per_second": {"r²SCAN+rVV10": 7.9, "rev-vdW-DF2": 6.8, "RPBE": null}, "spread_in_decades": 1.1}]}]}, "states": {"about": "All of these are r²SCAN+rVV10's, unless a key names another method. An atom's number is its place in the cell, and a bonded neighbour is any atom within about 1.3 times the sum of the covalent radii, which at a saddle can be a mere contact. Energies count from the surface before the step, with any arriving gas far away. An imaginary wavenumber is from DFT's curvature along a direction that the optimiser's model gave, so its size is a lower limit. Stiff vibrations are the harmonic ones above 1300 cm⁻¹, of the atoms around the reacting bonds alone. Where a molecule has no bound empty level, its LUMO is a state of its box. The dipole is the whole cell's, and is positive where its positive end is on top.", "in_order": [{"state": "the surface before the step", "is": "a minimum", "lengths_Å": {"N103–H104": 1.01, "H98–N103": 3.16, "N97–H98": 1.01}, "stiff_vibrations_per_cm": [3509, 3510], "bonded_neighbours_Å": {"N97": "H98 1.01, Ti82 2.03, Ti79 2.03, Ti83 2.03", "H98": "N97 1.01", "N103": "H104 1.01, Ti82 2.03, Ti84 2.03, Ti73 2.03", "H104": "N103 1.01"}, "bader_charges_e": {"N97": -1.45, "H98": 0.35, "N103": -1.45, "H104": 0.35}, "work_function_eV": 2.49, "dipole_e_Å": 1.76}, {"state": "the arriving gas", "is": "a molecule of TiC₁₂H₂₈O₄", "lengths_Å": {"Ti121–O136": 1.8}, "stiff_vibrations_per_cm": [1306, 1348, 2973], "bonded_neighbours_Å": {"Ti121": "O125 1.80, O136 1.80, O147 1.81, O158 1.81", "O136": "C134 1.41, Ti121 1.80"}, "bader_charges_e": {"Ti121": 2.26, "O136": -1.17}, "homo_lumo_gap_eV": {"r²SCAN+rVV10": 4.69}}, {"state": "the adsorbed complex", "is": "a minimum off the path, the lowest that was found with the gas whole, which may lie at another site", "energy_eV": -1.27, "lengths_Å": {"Ti121–O136": 1.81, "O158–H98": 2.06, "O136–H104": 2.14}, "stiff_vibrations_per_cm": [1334, 1380, 2997, 3466, 3498], "bonded_neighbours_Å": {"H98": "N97 1.02", "H104": "N103 1.02", "Ti121": "O125 1.80, O147 1.80, O136 1.81, O158 1.81", "O136": "C134 1.42, Ti121 1.81", "O158": "C156 1.42, Ti121 1.81"}, "bader_charges_e": {"H98": 0.41, "H104": 0.39, "Ti121": 2.27, "O136": -1.18, "O158": -1.18, "sum over the atoms from the gas": -0.02}, "work_function_eV": 2.1, "dipole_e_Å": 1.95}, {"state": "the path's start", "is": "a minimum", "energy_eV": -0.77, "lengths_Å": {"H104–O136": 2.01, "Ti121–N97": 2.05, "N103–H104": 1.02, "H98–N103": 2.53, "Ti121–O136": 1.91, "N97–H98": 1.04}, "other_bonds_since_the_reactants": "Ti83–H98 formed"}, {"state": "the saddle", "is": "a saddle", "energy_eV": -0.5, "lengths_Å": {"H104–O136": 1.15, "Ti121–N97": 2.02, "N103–H104": 1.34, "H98–N103": 2.67, "Ti121–O136": 2.14, "N97–H98": 1.05}, "angles_deg": {"N103–H104–O136": 172, "Ti121–O136–H104": 117, "O136–Ti121–N97": 84, "H98–N97–Ti121": 85}, "imaginary_wavenumber_per_cm": 349, "stiff_vibrations_per_cm": [1360, 1500, 3004, 3058], "bonded_neighbours_Å": {"N97": "H98 1.05, Ti121 2.02, Ti82 2.17, Ti79 2.20, Ti83 2.30", "H98": "N97 1.05, Ti83 2.03", "N103": "H104 1.34, Ti84 1.94, Ti73 1.95, Ti82 1.99", "H104": "O136 1.15, N103 1.34", "Ti121": "O158 1.83, O125 1.84, O147 1.88, O136 2.14, N97 2.02", "O136": "H104 1.15, C134 1.42, Ti121 2.14"}, "bader_charges_e": {"N97": -1.53, "H98": 0.34, "N103": -1.51, "H104": 0.59, "Ti121": 2.26, "O136": -1.19}, "work_function_eV": 2.87, "dipole_e_Å": 1.56, "other_bonds_since_the_reactants": "Ti83–H98 formed"}, {"state": "the path's end", "is": "a minimum", "energy_eV": -0.51, "lengths_Å": {"H104–O136": 1.07, "Ti121–N97": 2.0, "N103–H104": 1.46, "H98–N103": 2.68, "Ti121–O136": 2.19, "N97–H98": 1.05}, "stiff_vibrations_per_cm": [1331, 1451, 1870, 3017, 3059], "bonded_neighbours_Å": {"N97": "H98 1.05, Ti121 2.00, Ti82 2.17, Ti79 2.21, Ti83 2.31", "H98": "N97 1.05, Ti83 2.03", "N103": "Ti84 1.93, Ti73 1.94, Ti82 1.97", "H104": "O136 1.07", "Ti121": "O158 1.83, O125 1.83, O147 1.87, O136 2.19, N97 2.00", "O136": "H104 1.07, C134 1.43, Ti121 2.19"}, "bader_charges_e": {"N97": -1.53, "H98": 0.34, "N103": -1.5, "H104": 0.61, "Ti121": 2.25, "O136": -1.21}, "work_function_eV": 2.73, "dipole_e_Å": 1.63, "other_bonds_since_the_reactants": "Ti83–H98 formed"}, {"state": "the surface after the step", "is": "a minimum", "lengths_Å": {"Ti121–N97": 2.25, "H98–N103": 3.3, "N97–H98": 1.02}, "stiff_vibrations_per_cm": [3437], "bonded_neighbours_Å": {"N97": "H98 1.02, Ti82 2.06, Ti79 2.07, Ti83 2.16, Ti121 2.25", "H98": "N97 1.02", "N103": "Ti82 1.89, Ti84 1.91, Ti73 1.92", "Ti121": "O125 1.81, O158 1.87, O147 1.88, N91 2.18, N97 2.25, N95 2.26"}, "bader_charges_e": {"N97": -1.54, "H98": 0.38, "N103": -1.4, "Ti121": 2.25}, "work_function_eV": 3.14, "dipole_e_Å": 1.42, "other_bonds_since_the_reactants": "N91–Ti121 and N95–Ti121 formed"}, {"state": "the leaving gas", "is": "a molecule of C₃H₈O", "lengths_Å": {"H104–O136": 0.96}, "stiff_vibrations_per_cm": [1338, 1391, 2951, 3813], "bonded_neighbours_Å": {"H104": "O136 0.96", "O136": "H104 0.96, C134 1.43"}, "bader_charges_e": {"H104": 0.55, "O136": -1.11}, "homo_lumo_gap_eV": {"r²SCAN+rVV10": 6.3}}]}, "structures": {"about": "Positions in Å of the reacting groups and the atoms that hold them, with the vacuum along +z. The slab is periodic in its plane, so two bonded atoms may be printed a cell apart. The minima and saddles are r²SCAN+rVV10's.", "the path's start": "Ti73 6.04 7.47 14.30; Ti79 0.88 7.47 14.29; Ti82 3.45 5.94 14.27; Ti83 3.45 9.01 14.20; Ti84 6.03 4.50 14.30; N97 2.61 7.42 15.57; H98 3.52 7.83 15.87; N103 5.17 5.98 15.34; H104 5.01 6.09 16.35; Ti121 2.33 7.29 17.60; C122 4.00 10.96 18.88; C123 3.99 9.45 18.93; C124 3.82 8.98 20.37; O125 2.95 8.99 18.12; H126 4.12 11.32 17.86; H127 3.05 11.35 19.26; H128 4.81 11.37 19.49; H129 4.95 9.06 18.55; H130 4.68 9.27 20.98; H131 2.93 9.43 20.81; H132 3.73 7.90 20.42; C133 4.80 4.41 18.52; C134 4.75 5.87 18.97; C135 6.17 6.40 19.18; O136 4.07 6.67 18.04; H137 3.80 4.06 18.24; H138 5.46 4.32 17.65; H139 5.19 3.77 19.31; H140 4.22 5.91 19.94; H141 6.15 7.42 19.56; H142 6.72 5.77 19.88; H143 6.70 6.39 18.22; C144 0.12 8.52 20.35; C145 0.21 9.04 18.92; C146 -1.14 9.61 18.48; O147 0.61 8.02 18.04; H148 -0.11 9.34 21.04; H149 -0.66 7.76 20.44; H150 1.07 8.08 20.66; H151 0.96 9.84 18.89; H152 -1.89 8.81 18.43; H153 -1.05 10.06 17.49; H154 -1.49 10.37 19.18; C155 -0.60 5.15 18.68; C156 0.87 4.76 18.77; C157 1.39 4.82 20.20; O158 1.65 5.57 17.92; H159 -1.19 4.65 19.45; H160 -1.02 4.89 17.71; H161 -0.69 6.23 18.81; H162 0.99 3.73 18.41; H163 0.82 4.16 20.85; H164 2.44 4.52 20.24; H165 1.31 5.84 20.58", "the saddle": "Ti73 6.02 7.43 14.34; Ti79 0.87 7.48 14.27; Ti82 3.47 5.94 14.29; Ti83 3.46 9.02 14.20; Ti84 6.01 4.52 14.35; N97 2.60 7.41 15.62; H98 3.46 7.93 15.92; N103 5.17 5.98 15.32; H104 4.77 6.17 16.58; Ti121 2.29 7.14 17.59; C122 4.21 10.50 18.82; C123 4.19 9.02 19.16; C124 4.26 8.81 20.66; O125 3.01 8.47 18.65; H126 4.20 10.66 17.74; H127 3.33 11.00 19.24; H128 5.10 10.97 19.23; H129 5.04 8.54 18.68; H130 5.20 9.20 21.06; H131 3.44 9.33 21.15; H132 4.19 7.75 20.91; C133 4.85 4.25 18.55; C134 4.94 5.77 18.68; C135 6.40 6.19 18.80; O136 4.31 6.43 17.60; H137 3.85 3.94 18.25; H138 5.58 3.91 17.80; H139 5.11 3.77 19.50; H140 4.40 6.07 19.59; H141 6.51 7.25 19.01; H142 6.90 5.63 19.59; H143 6.92 5.97 17.86; C144 0.22 8.39 20.29; C145 0.23 8.92 18.86; C146 -1.14 9.47 18.48; O147 0.62 7.92 17.94; H148 -0.01 9.19 20.99; H149 -0.53 7.60 20.40; H150 1.20 7.98 20.54; H151 0.97 9.74 18.81; H152 -1.88 8.67 18.47; H153 -1.11 9.92 17.49; H154 -1.46 10.23 19.20; C155 -0.44 4.88 18.71; C156 1.04 4.58 18.89; C157 1.47 4.65 20.35; O158 1.83 5.45 18.11; H159 -1.04 4.31 19.42; H160 -0.77 4.62 17.70; H161 -0.62 5.94 18.86; H162 1.25 3.56 18.52; H163 0.92 3.91 20.94; H164 2.54 4.45 20.44; H165 1.26 5.64 20.75", "the path's end": "Ti73 6.02 7.43 14.35; Ti79 0.86 7.47 14.27; Ti82 3.48 5.93 14.30; Ti83 3.46 9.02 14.20; Ti84 6.01 4.52 14.35; N97 2.60 7.41 15.63; H98 3.46 7.93 15.93; N103 5.17 5.97 15.31; H104 4.75 6.19 16.69; Ti121 2.25 7.17 17.59; C122 4.21 10.53 18.82; C123 4.15 9.05 19.17; C124 4.15 8.84 20.67; O125 2.99 8.50 18.61; H126 4.24 10.67 17.74; H127 3.32 11.03 19.21; H128 5.10 10.98 19.26; H129 5.02 8.55 18.73; H130 5.08 9.21 21.11; H131 3.31 9.37 21.12; H132 4.06 7.78 20.92; C133 4.87 4.26 18.55; C134 4.96 5.77 18.71; C135 6.42 6.20 18.83; O136 4.32 6.45 17.63; H137 3.87 3.95 18.26; H138 5.58 3.93 17.79; H139 5.14 3.76 19.49; H140 4.41 6.07 19.61; H141 6.51 7.26 19.04; H142 6.92 5.64 19.62; H143 6.93 5.99 17.89; C144 0.18 8.36 20.29; C145 0.19 8.92 18.88; C146 -1.16 9.49 18.49; O147 0.58 7.93 17.95; H148 -0.05 9.15 21.01; H149 -0.59 7.58 20.39; H150 1.15 7.94 20.54; H151 0.95 9.73 18.84; H152 -1.91 8.70 18.46; H153 -1.11 9.96 17.51; H154 -1.48 10.24 19.22; C155 -0.44 4.88 18.71; C156 1.05 4.58 18.89; C157 1.46 4.64 20.35; O158 1.84 5.47 18.13; H159 -1.04 4.31 19.42; H160 -0.77 4.62 17.70; H161 -0.62 5.94 18.86; H162 1.26 3.57 18.51; H163 0.93 3.88 20.93; H164 2.54 4.45 20.45; H165 1.24 5.62 20.77"}, "notes_on_the_results": {"doubts": ["The path's start lies 0.50 eV above the adsorbed complex. No path up to it was converged, so a higher saddle may lie there. Or a much easier way may start from that complex.", "In the saddle the molecule comes within 2.2 Å of its periodic image, so the values are those of a crowded layer.", "This path's product lies 0.6 eV above the lowest that was found in r²SCAN+rVV10, so the rise to it is this path's alone, and the step's may be far lower."]}, "run_times": ["search for the step's paths with the learned potential PET-MAD and D3(BJ) (165 atoms): 10,620 s on 16 vCPUs (AMD EPYC).", "first guesses at the step's saddles with the learned potential PET-MAD and D3(BJ) (165 atoms): 1,009 s on 16 vCPUs (AMD EPYC).", "searches for saddles and their ends with a learned potential, and not DFT, 3 runs (165 atoms): 40 to 296 s each on one shared H100.", "turning groups about their bonds, with no energies: 5 s on 4 vCPUs (AMD EPYC).", "relaxations with a learned potential, and not DFT, 2 runs (153 to 165 atoms): 54 to 60 s each on one shared H100.", "checks of the proposed structures with the learned potential PET-MAD and D3(BJ), 2 runs (165 atoms): 94 to 2,586 s each on 8 vCPUs (AMD EPYC, Intel Xeon).", "r²SCAN+rVV10 relaxation in our DFT code, with the learned potential PET-MAD choosing the steps, 10 runs (120 to 165 atoms): 210 to 1,559 s each on 16 vCPUs (AMD EPYC, Intel Xeon).", "r²SCAN+rVV10 single point in our DFT code, with a search for lower electronic states, 13 runs (120 to 165 atoms): 713 to 2,163 s each on 16 vCPUs (AMD EPYC, Intel Xeon, Intel Xeon Platinum 8488C).", "r²SCAN+rVV10 relaxation of a molecule in our DFT code, with the learned potential PET-MAD choosing the steps (45 atoms): 53 s on 16 vCPUs (AMD EPYC).", "r²SCAN+rVV10 single point of a molecule in our DFT code, with a search for lower electronic states (45 atoms): 74 s on 16 vCPUs (AMD EPYC).", "r²SCAN+rVV10 search for saddles and their ends in our DFT code, with the learned potential PET-MAD choosing the steps (165 atoms): 6,235 s on 16 vCPUs (AMD EPYC).", "search for the lowest product with the learned potential PET-MAD and D3(BJ) (165 atoms): 712 s on 16 vCPUs (Intel Xeon).", "r²SCAN+rVV10 relaxation of a molecule in our DFT code, with the learned potential PET-MAD choosing the steps, 2 runs (12 atoms): 28 to 38 s each on 8 vCPUs (AMD EPYC).", "r²SCAN+rVV10 single point of a molecule in our DFT code, with a search for lower electronic states, 2 runs (12 atoms): 33 to 38 s each on 8 vCPUs (AMD EPYC, Intel Xeon).", "rev-vdW-DF2 single point in our DFT code, with a search for lower electronic states, 2 runs (120 to 153 atoms): 381 to 391 s each on 16 vCPUs (AMD EPYC).", "RPBE single point in our DFT code, with a search for lower electronic states, 2 runs (120 to 153 atoms): 371 to 455 s each on 16 vCPUs (AMD EPYC).", "rev-vdW-DF2 single point of a molecule in our DFT code, with a search for lower electronic states (45 atoms): 37 s on 16 vCPUs (AMD EPYC).", "RPBE single point of a molecule in our DFT code, with a search for lower electronic states (45 atoms): 30 s on 16 vCPUs (AMD EPYC).", "rev-vdW-DF2 single point of a molecule in our DFT code, with a search for lower electronic states (12 atoms): 29 s on 8 vCPUs (Intel Xeon).", "RPBE single point of a molecule in our DFT code, with a search for lower electronic states (12 atoms): 16 s on 8 vCPUs (Intel Xeon).", "rev-vdW-DF2 single points on 4 structures in our DFT code, with a search for lower electronic states (165 atoms): 1,887 s on 16 vCPUs (AMD EPYC).", "RPBE single points on 4 structures in our DFT code, with a search for lower electronic states (165 atoms): 1,333 s on 16 vCPUs (AMD EPYC).", "r²SCAN+rVV10 force constants by finite differences in our DFT code, 6 runs (45 to 165 atoms): 291 to 5,901 s each on 16 vCPUs (AMD EPYC, Intel Xeon).", "r²SCAN+rVV10 force constants by finite differences in our DFT code (12 atoms): 134 s on 8 vCPUs (Intel Xeon)."]}